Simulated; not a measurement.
{"formula": "BaTiSe3", "space_group": "P6_3/mmc", "property": "electron–phonon coupling and superconductivity", "method": {"name": "An attempt at harmonic phonons and their coupling to the electrons by linear response in r²SCAN, without spin–orbit coupling", "program": "dft", "known_error": "In our tests, several metals that have been made had an imaginary phonon in PBEsol, and of the 48 that didn't, three had one in r²SCAN."}, "notes": ["The second relaxation and the linear response have no dispersion forces."], "values": {"electron_phonon_coupling_lambda": null, "superconducting_temperature_K": null}, "structure": {"cell": {"a": 7.028, "c": 6.008}, "sites": [["Ba", "2c", "1/3", "2/3", 0.25], ["Ti", "2a", 0, 0, 0], ["Se", "6h", 0.8306, 0.6612, 0.25]], "relaxed_in": "r²SCAN+rVV10", "starting_structure": "a calculated one from the Materials Project"}, "ground_state": {"method": "r²SCAN+rVV10", "program": "dft", "energy_above_hull_meV_per_atom": 5, "magnetic_order": "none"}, "notes_on_the_results": {"notes": ["No value is given. In r²SCAN it has an imaginary harmonic phonon, of 14.5i meV at Γ. The crystal may distort, or be held by its atoms' own motion, or the functional may be wrong. In that phonon, Ti has 92% of the atoms' mean square displacement. That displacement is 100% along c. Of the mean square motion between Ti and its nearest neighbours (Se), 35% is along the bonds and the rest across them. For the linear response, the crystal was first relaxed again in r²SCAN, where its volume is 2.3% larger."]}, "run_times": {"this_property": ["r²SCAN single point, 2 runs (10 atoms): 7 s (4×4×4 k-mesh) and 17 s (392 k-points) on 4 vCPUs (AMD EPYC).", "r²SCAN relaxation (10 atoms, 162 k-points, 5 steps): 19 s on 4 vCPUs (AMD EPYC).", "r²SCAN DFPT electron–phonon coupling with its ground state, Boltzmann resistivity and Eliashberg equations, stopped early after an imaginary phonon (10 atoms, 6×6×6 k-mesh, 2×2×2 q-mesh): 1.9 min on 60 vCPUs (Intel Xeon).", "Together these used 2.0 vCPU-hours."]}}